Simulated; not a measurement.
{"formula": "VW4Se10", "space_group": "R3m", "property": "infrared spectrum", "method": {"name": "PBEsol+U (U = 2.4 eV on V and 6.2 eV on W), from the harmonic vibrations at Γ and the Born charges", "program": "dft", "known_error": "In our tests of r²SCAN on 200 measured infrared and Raman lines of 41 crystals, half of the frequencies were within 1.6% and nine in ten within 7%, soft ones worst, but no intensity was compared with a measurement; none of those tests was on a magnet or was in PBEsol+U."}, "notes": ["By symmetry, the optical modes are 14A1 + 14E, seen in both Raman and infrared spectra.", "Only a few kinds of bond are examined in naming a mode's motion, so it may also stretch others.", "The lines are at their harmonic, transverse frequencies. Stability away from Γ wasn't calculated. Intensities are areas, averaged over directions and for a mole of the formula as it's written. A relative one has the largest as 100. Brackets give the direction of the field that is absorbed. Only the main shares of the kinetic energy are given.", "HSE06, or a U, can also open a gap in a crystal that is really a metal, and an insulator's response then doesn't apply to it.", "The remaining notes are on the crystal's structure and ground state.", "r²SCAN+rVV10 can give a metal moments that are too large, or that the real one lacks, and can choose the wrong order."], "caution": "Some of these results are doubtful; see the notes after them.", "structure": {"cell": {"a": 3.308, "c": 98.1}, "sites": [["V", "3a", 0, 0, 0], ["W", "3a", 0, 0, 0.2], ["W", "3a", 0, 0, 0.3994], ["W", "3a", 0, 0, 0.6002], ["W", "3a", 0, 0, 0.7997], ["Se", "3a", 0, 0, 0.1161], ["Se", "3a", 0, 0, 0.1499], ["Se", "3a", 0, 0, 0.3171], ["Se", "3a", 0, 0, 0.3495], ["Se", "3a", 0, 0, 0.5163], ["Se", "3a", 0, 0, 0.5502], ["Se", "3a", 0, 0, 0.7157], ["Se", "3a", 0, 0, 0.7496], ["Se", "3a", 0, 0, 0.9166], ["Se", "3a", 0, 0, 0.9505]], "relaxed_in": "r²SCAN+rVV10", "starting_structure": "a calculated one, made by putting other elements into a structure from the Materials Project or the Crystallography Open Database and relaxing it with the learned potential PET-OMat"}, "values": {"infrared_active_lines": 28, "strongest_line_cm-1": null}, "ground_state": {"method": "r²SCAN+rVV10", "program": "dft", "energy_above_hull_meV_per_atom": 3, "magnetic_order": "ferromagnetic", "kind_of_order_is_decided_in_this_method": false}, "notes_on_the_results": {"notes": ["In r²SCAN+rVV10 the gap is under 0.3 eV, so the crystal was relaxed again in PBEsol+U, with a U of 2.4 eV on V and 6.2 eV on W. These results are for that crystal, and the structure that is given is the one from which it began. The new cell is 0.7% smaller, and its gap on the k-mesh is 0.32 eV. In PBEsol+U the least direct gap is only 0.17 eV, under our limit of 0.3 eV, below which the response to a field may not be converged. So the spectrum's numbers are only as calculated, and none but the number of lines counts as a value.", "The Born charges, as means over directions and each element's atoms, are 0.03 for V, −1.49 for W and 0.59 for Se. A line's dipole needn't follow from the mean Born charges, since their principal values run from −1.93 to −0.59 for W and from −0.01 to 0.97 for Se.", "The lowest frequency is too near zero to tell whether the crystal would distort, since for such a vibration a real one under 20 cm⁻¹ can't be told from an imaginary one.", "The crystal has no gap in r²SCAN+rVV10, and a separate run found one of 0.08 eV in HSE06. That gap is without spin–orbit coupling, which could narrow or close it.", "The remaining notes are on the crystal's structure and ground state.", "The crystal's relaxation moved far from the starting structure.", "The magnetic order is undecided, since the lowest states are too close to rank with confidence.", "The V ions lie on a symmetry axis and, by a rough count from the net moment, may have their d level partly filled, and no run started from a Jahn–Teller distortion that alternates from ion to ion. So r²SCAN+rVV10 could have missed a gap that needs such a distortion, or an order of the orbitals or charges.", "The ground state's bands, in r²SCAN+rVV10, touch or overlap only slightly, and that functional can close a real gap."]}, "run_times": {"this_property": ["r²SCAN+U+rVV10 single point, 8 runs (15 atoms, 49 k-points, spin-polarised): from 22 s (light settings) to 58 s on 4 vCPUs, summing to 5.5 min.", "r²SCAN+U+rVV10 search for the lowest filling of the orbitals, 2 runs (15 atoms, 25 k-points, spin-polarised, light settings): 88 s to 1.8 min each on 4 vCPUs.", "r²SCAN+U+rVV10 relaxation, 2 runs (15 atoms, spin-polarised): 43 s (361 k-points, 2 steps) and 50 s (121 k-points, 6 steps) on 16 vCPUs.", "PBEsol+U single point, 8 runs (15 atoms, 49 k-points, spin-polarised): from 17 s (light settings) to 2.3 min on 4 vCPUs, summing to 7.4 min.", "PBEsol+U single point (15 atoms, 392 k-points, spin-polarised): 42 s on 16 vCPUs (AMD EPYC).", "PBEsol+U search for the lowest filling of the orbitals, 2 runs (15 atoms, 25 k-points, spin-polarised, light settings): 2.5 to 9.7 min each on 4 vCPUs (Intel Xeon).", "PBEsol+U relaxation, 2 runs (15 atoms, 121 k-points, spin-polarised): 17 s (2 steps) and 83 s (8 steps) on 16 vCPUs (AMD EPYC).", "PBEsol+U single point with band energies (15 atoms, 121 k-points, bands at 59 k-points, spin-polarised): 34 s on 16 vCPUs (AMD EPYC).", "PBEsol+U single point with band energies, 2 runs (15 atoms, 121 k-points, spin-polarised): 39 s (bands at 10 k-points) and 68 s (bands at 8 k-points) on 4 vCPUs.", "PBEsol+U DFPT Γ-point phonons, permittivity and Born charges with their ground state (15 atoms, 121 k-points, spin-polarised): 98 min on 32 vCPUs (Intel Xeon).", "Together these used 55 vCPU-hours."]}}